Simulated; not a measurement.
{"formula": "Cd3Te2Se", "space_group": "Cc", "property": "Seebeck coefficient against doping and temperature", "of": {"carriers": "holes"}, "method": {"name": "Boltzmann equation at a constant relaxation time, on HSE06's bands with spin–orbit coupling, as our own script fitted them to its levels and r²SCAN's", "program": "The DFT code and BoltzTraP2 26.3.1", "known_error": "In our tests on 16 doped crystals with gaps under 1 eV in r²SCAN, it missed 66 measured coefficients by 20 μV/K in the median, and nine in ten by under 70."}, "notes": ["BoltzTraP2 interpolated the bands from 219 k-points that symmetry leaves distinct, and misses further points near the edges by about 1 meV.", "Each mass is that of one parabolic band with as many holes and the same conductivity or Seebeck coefficient.", "The values without an axis are for grains of all orientations side by side. In so low a symmetry the axes are the conductivity's principal ones, which are found anew at each doping and temperature.", "While one sign of carrier conducts, the coefficient depends on how the relaxation time changes with energy, and not on its length. The second set of values has scattering in proportion to the density of states, which in doped crystals missed measurements by more, nearly always falling short, and sometimes had the wrong sign.", "The highest power factor is sought among the dopings of 10¹⁷ to 10²¹ per cm³ that give the coefficient the carriers' own sign, and leave the Fermi level within 0.5 eV of the gap.", "Doping only moves the Fermi level in the static crystal's bands, which is crude at 10²¹ per cm³. Phonon drag and polarons are left out, and whether the crystal can be so doped or so heated isn't calculated.", "The remaining notes are on the crystal's structure and ground state.", "Without spin–orbit coupling, a narrow gap in r²SCAN+rVV10 of a compound of Sb, Te, Hg or Tl can be too wide as well as too narrow.", "With spin–orbit coupling a gap in r²SCAN+rVV10 is usually too narrow, so it needn't be nearer the real one than the gap without."], "caution": "Some of these results are doubtful; see the notes after them.", "structure": {"cell": {"a": 7.808, "b": 13.531, "c": 7.801, "beta": 109.37}, "sites": [["Cd", "4a", 0, 0.0756, 0], ["Cd", "4a", 0.0038, 0.2404, 0.5182], ["Cd", "4a", 0.0236, 0.4164, 0.0196], ["Te", "4a", 0.3831, 0.0846, 0.1373], ["Te", "4a", 0.3844, 0.2533, 0.6368], ["Se", "4a", 0.3839, 0.42, 0.138]], "relaxed_in": "r²SCAN+rVV10", "starting_structure": "a calculated one from the Alexandria database"}, "values": {"net_doping_per_cm3": [1e+18, 1e+19, 1e+20, 1e+21], "seebeck_coefficient_microvolt_per_K": {"300 K": [466, 277, 118, 34], "600 K": [575, 379, 195, 64], "900 K": [634, 437, 246, 90]}, "seebeck_coefficient_with_scattering_by_density_of_states_microvolt_per_K": {"300 K": [358, 184, 73, 7], "600 K": [492, 299, 132, 18], "900 K": [542, 361, 177, 35]}, "seebeck_coefficient_by_axis_microvolt_per_K": {"best conducting": {"300 K": [446, 259, 113, 35], "600 K": [565, 370, 190, 67], "900 K": [630, 433, 244, 94]}, "second": {"300 K": [476, 286, 121, 36], "600 K": [582, 385, 199, 68], "900 K": [640, 444, 252, 94]}, "third": {"300 K": [488, 294, 122, 31], "600 K": [582, 384, 196, 57], "900 K": [634, 437, 244, 80]}}, "conductivity_over_relaxation_time_1e18_per_ohm_m_s": {"300 K": [0.047, 0.46, 4.3, 34], "600 K": [0.043, 0.42, 4.1, 33], "900 K": [0.039, 0.39, 3.8, 31]}, "conductivity_over_relaxation_time_by_axis_1e18_per_ohm_m_s": {"best conducting": {"300 K": [0.063, 0.59, 5.0, 38], "600 K": [0.05, 0.5, 4.6, 37], "900 K": [0.045, 0.44, 4.3, 34]}, "second": {"300 K": [0.04, 0.4, 4.0, 33], "600 K": [0.039, 0.39, 3.8, 32], "900 K": [0.037, 0.37, 3.6, 30]}, "third": {"300 K": [0.038, 0.39, 4.0, 32], "600 K": [0.038, 0.39, 3.8, 30], "900 K": [0.036, 0.36, 3.5, 27]}}, "undoped_seebeck_coefficient_microvolt_per_K": {"900 K": -488}, "undoped_seebeck_coefficient_with_scattering_by_density_of_states_microvolt_per_K": {"900 K": -688}, "undoped_seebeck_coefficient_by_axis_microvolt_per_K": {"best conducting": {"900 K": -456}, "second": {"900 K": -501}, "third": {"900 K": -507}}, "undoped_conductivity_over_relaxation_time_1e18_per_ohm_m_s": {"900 K": 0.0021}, "undoped_conductivity_over_relaxation_time_by_axis_1e18_per_ohm_m_s": {"best conducting": {"900 K": 0.0022}, "second": {"900 K": 0.0021}, "third": {"900 K": 0.0021}}, "undoped_carriers_of_each_sign_per_cm3": {"900 K": 8200000000000000.0}, "fermi_level_below_the_valence_band_top_eV": {"300 K": [-0.06, 0.0, 0.09, 0.34], "600 K": [-0.2, -0.08, 0.06, 0.33], "900 K": [-0.36, -0.18, 0.01, 0.31]}, "conductivity_mass_in_electron_masses": {"300 K": [0.6, 0.61, 0.65, 0.82], "600 K": [0.66, 0.67, 0.69, 0.86], "900 K": [0.72, 0.72, 0.74, 0.92]}, "seebeck_mass_in_electron_masses": {"300 K": [0.81, 0.85, 0.95, 1.1], "600 K": [0.94, 0.95, 0.99, 1.1], "900 K": [1.0, 1.0, 1.0, 1.1]}, "highest_power_factor_over_relaxation_time_1e10_W_per_m_K2_s": {"300 K": 6.0, "600 K": 17, "900 K": 30}, "doping_at_that_power_factor_per_cm3": {"300 K": 9e+19, "600 K": 3e+20, "900 K": 4e+20}, "seebeck_coefficient_at_that_power_factor_microvolt_per_K": {"300 K": 125, "600 K": 130, "900 K": 145}, "gap_of_these_bands_eV": 1.23}, "ground_state": {"method": "r²SCAN+rVV10", "program": "dft", "energy_above_hull_meV_per_atom": 7, "magnetic_order": "none"}, "notes_on_the_results": {"notes": ["The bands are r²SCAN's, corrected by a fit to HSE06's own levels at 36 k-points. Near the edges the fit misses a point that is left out of it by about 2 meV, on average.", "The bands have a gap of 1.23 eV, against a gap of 0.88 eV in r²SCAN with spin–orbit coupling.", "Within 0.3 eV of their top, the valence bands have maxima at Γ (one valley) and at Γ (one valley, 0.04 eV lower).", "At 900 K and light doping, the undoped crystal's own electrons and holes shrink the second set's values, which then hang on the gap.", "The undoped values hang on the gap, and the coefficient above all on the assumption that electrons and holes have the same relaxation time. At 900 K they hold only for a perfect crystal, since a real one's defects can outnumber so few carriers. At 300 and 600 K the gap is too wide for the sums to give them."]}, "run_times": {"this_property": ["r²SCAN single point, 2 runs (12 atoms): 49 s (3×3×3 k-mesh) and 52 s (108 k-points) on 4 vCPUs.", "r²SCAN single point with band energies, 2 runs (12 atoms, 3×3×3 k-mesh): 15 s (bands at 5 k-points) and 65 s (bands at 80 k-points) on 4 vCPUs.", "r²SCAN+SOC single point with band energies, 7 runs (12 atoms, 3×3×3 k-mesh): from 23 s (bands at 6 k-points) to 87 s (bands at 58 k-points) on 16 vCPUs (AMD EPYC), summing to 6.3 min.", "Gaussian-process model of a hybrid's correction to the bands, 3 runs: 2 s each on 4 vCPUs (AMD EPYC), summing to 6 s.", "HSE06+SOC single point with band energies, 5 runs (12 atoms, 12 k-points, bands at 6 k-points, light settings): 2.0 to 2.7 min each on 32 vCPUs (AMD EPYC), summing to 12 min.", "BoltzTraP2, band interpolation and Boltzmann transport (12 atoms, 10 bands, 219 irreducible k-points): 13 s on 4 vCPUs (AMD EPYC).", "BoltzTraP2, band interpolation and search for valleys (12 atoms, 10 bands, 219 irreducible k-points): 10 s on 4 vCPUs (AMD EPYC).", "Together these used 8.1 vCPU-hours."]}}